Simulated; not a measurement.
{"formula": "Th2Fe17H3", "space_group": "R-3m", "property": "magnetocrystalline anisotropy and orbital moments", "method": {"name": "r²SCAN with spin–orbit coupling, in the projected form, by second variation, summed by tetrahedra, without the spins' canting", "program": "dft", "known_error": "On 20 ferromagnetic metals in our tests, given their measured structures and orders, it had the measured easy direction for 16 and the anisotropy constant within a factor of two for 10, but another order can reverse its sign. r²SCAN has no unique form for spins that can tilt. On 60 random magnets with small cells, in the DFT code but with smearing, older PAW data and coarser k-meshes, the spin–orbit part in its multicollinear form, which we trust less, differed from the projected form's by a median of 21%, and had the other sign for 6."}, "notes": ["The anisotropy field is 2K/M, the magnetic hardness is √(K/μ₀M²), and the bound on the energy product is for a coercivity as large as that field.", "With so heavy an element, second variation can be a third off a self-consistent result.", "The anisotropy is for 0 K, and includes the dipolar energy. We haven't tested the orbital moments against measurements.", "An element's sites are numbered as they come in the structure.", "The remaining notes are on the crystal's structure and ground state.", "r²SCAN can give a metal moments that are too large, or that the real one lacks, and can choose the wrong order.", "r²SCAN puts the magnetic metals Cr, Fe and Co too low in energy beside many of their compounds, so this crystal's energy above the hull may be too high."], "structure": {"cell": {"a": 8.692, "c": 12.502}, "sites": [["Th", "6c", 0, 0, 0.3417], ["Fe", "6c", 0, 0, 0.0959], ["Fe", "9d", 0.5, 0, 0.5], ["Fe", "18f", 0.2811, 0, 0], ["Fe", "18h", 0.165, 0.835, 0.1744], ["H", "9e", 0.5, 0, 0]], "relaxed_in": "r²SCAN", "starting_structure": "a calculated one from the Materials Project"}, "values": {"anisotropy_constant_MJ_per_m3": 7.49, "anisotropy_energy_meV_per_magnetic_atom": 0.75, "easy_axis": "c", "direction_is_clear_of_the_k_point_error": true, "anisotropy_field_T": 11, "magnetic_hardness_parameter": 1.72, "bound_on_the_energy_product_kJ_per_m3": 632, "spin_magnetisation_T": 1.78, "orbital_moments_μB": {"spins along c": {"Th": -0.067, "Fe1": 0.038, "Fe2": 0.038, "Fe3": 0.05, "Fe4": 0.044}, "spins along a": {"Th": -0.073, "Fe1": 0.043, "Fe2": 0.043, "Fe3": 0.041, "Fe4": 0.052}}}, "ground_state": {"method": "r²SCAN", "program": "dft", "energy_above_hull_meV_per_atom": 77, "magnetic_order": "ferromagnetic"}, "notes_on_the_results": {"notes": ["Spin–orbit coupling is added to the collinear state by second variation. In r²SCAN the spin moments within atomic spheres are Th −0.29, Fe1 2.91, Fe2 2.71, Fe3 2.56, Fe4 2.60 μB.", "The easy axis is c. Spins at right angles to it, along a, cost 0.75 meV per magnetic atom more, so K = 7.49 MJ/m³, to within about 0.34 from the k-points and how they are summed.", "In meV per magnetic atom, the energy along a less that along c is made of +0.67 from spin–orbit coupling in second variation with smearing, +0.07 from removing the smearing and +0.01 from the dipolar fields between the atoms (without a sample's shape). Half the change in each element's spin–orbit energy is Th +0.58, Fe −0.06, H +0.00. That splits what two elements cause together equally between them, and would add up to the first part if second order were exact.", "Orbital moments are means over a site's atoms, projected on orthogonalised (Löwdin) atomic orbitals, in second variation, and positive where parallel to the atom's spin.", "The dipolar part is summed over the spin density of the run without spin–orbit coupling. It leaves out each atom's field on itself, taking an atom to be all the points that lie nearest to it.", "In its projected form, r²SCAN sees the spin density only along the direction that is being tested, so a tilt of the spins away from that direction has no exchange field. Symmetry lets the spins cant when they lie along some of these directions. The projected form leaves out the energy of that canting, which can exceed the whole anisotropy, and reverse its sign.", "The finest k-mesh has 1,400 points. The directions' energies are summed on it by tetrahedra, which have no smearing but converge more slowly with the k-mesh. The density, the spin and orbital moments and the elements' shares have a Gaussian smearing of 0.1 eV. The PAW data and the cutoff, of 561 eV, are the defaults of the DFT code."]}, "run_times": {"this_property": ["r²SCAN single point (22 atoms, 175 k-points, spin-polarised): 47 s on 8 vCPUs (Intel Xeon).", "NumPy and SciPy, dipolar sum over the spin density: 13 s on 8 vCPUs (Intel Xeon).", "r²SCAN single point with force-theorem magnetic anisotropy, continued from the converged state (22 atoms, 175 k-points, 1,400-point k-mesh for the non-self-consistent bands, spin-polarised): 9.4 min on 8 vCPUs (Intel Xeon).", "Together these used 84 vCPU-minutes."]}}